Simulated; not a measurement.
{"step": "cyclo[C(CHCH2)CH(O)CHCHCH]* → cyclo[C(CHCH)CH(O)CHCHCH]* + H*", "face": "Rh(100)", "about": "Part of a network of reactions for the thermal atomic layer deposition of Rh on itself. The slab was cut from the crystal at rev-vdW-DF2's lattice (a = 3.811 Å), and is 7.6 Å thick, with its lowest 60% of atoms held. In rev-vdW-DF2 its surface energy is 14% above that of the lowest face that was tried, (111). In rev-vdW-DF2's tests of this slab with Cl, CO and an adatom, a finer k-mesh than the energies' moved an energy of adsorption by up to 0.01 eV (0.6%), a wider cell (where the site was the same) by 0.007 eV (0.4%), and more held layers by 0.02 eV (1.1%), where the percentages are of those energies' mean size.", "method": "Plane-wave PAW DFT in our DFT code. rev-vdW-DF2 made the structures and vibrations, from starts that learned potentials proposed, and r²SCAN+rVV10, optB88-vdW and RPBE are single points on those structures. optB88-vdW is close kin to rev-vdW-DF2, so their agreement shows little, and RPBE has no dispersion, so it binds large fragments too weakly. A star marks what is adsorbed. Each fragment is alone in its cell on a clean face, where a film that grows is crowded and rough. Energies are electronic, with no zero-point energy unless they say so. The slab is Rh80, with its lowest 48 atoms held, in a cell of 1.16 nm² by 25 Å, with a dipole correction. Its k-mesh is 2×2 shifted for structures and 3×3 for energies, which are extrapolated from a Gaussian smearing of 0.2 eV. Each energy had a search for lower electronic states. rev-vdW-DF2's also tested for a magnet, and the other methods have spin only where it found one. Wavenumbers are with the slab held still, so by the reduced mass the stretch of a bond to one of its atoms is too low, by up to about half where that atom is much the lighter. Reactants and products are each at their lowest found, and apart, from runs that aren't among those timed here. Atoms count as bonded within 1.22 times the sum of their covalent radii plus 0.1 Å, and hollows of different stacking aren't told apart.", "search": "The learned potential PET-MAD began 18 scans and 40 guesses with the bonds half made, and refined the lowest, which it also tried at 24 other places. Another learned potential climbed from 32 copies of the lowest tops. DFT tried 2 of the lowest paths, and a lower one may exist. Moves between sites and conformers are taken to be faster than the step. One calculator jumped between all these structures, which is the likely cause of any warning on its trajectory's energy.", "known_errors": ["Against 15 barriers of small molecules on Ru, Rh, Ir and NiAl, derived from measurements (three are those of functionals that match molecular beams, one of them RPBE), the mean absolute error was 0.41 eV (46% of the mean size) in rev-vdW-DF2, 0.50 (55%) in r²SCAN+rVV10, 0.35 (39%) in optB88-vdW and 0.16 (18%) in RPBE. On average rev-vdW-DF2 put the 7 from the gas 0.56 eV (77%) too low, the 5 splittings on the surface 0.29 eV (31%) too low and the 3 recombinations 0.28 eV (22%) too high. In rev-vdW-DF2, 29 differences between them of over 0.2 eV (0.87 on average) were 58% off, and 86% had the right sign. So rev-vdW-DF2 missed our pass mark (0.2 eV and 25%, with differences under 50% off and 85% right in sign). RPBE met it. Trends between faces are barely tested. No measured case had a halogen, a precursor or a large ligand, or was on Mo or a silicide.", "A random 162 steps were searched again on PET-MAD alone, about three times as hard and from another seed. In rev-vdW-DF2 its top was over 0.1 eV lower (about 14% of a typical barrier) in 24, and that much higher in 11. Only 10 of the lower ones were converged saddles that lead to the products, and those were at most 0.5 eV lower.", "As a test of the program alone, VASP made r²SCAN+rVV10 single points on the same structures for 1099 steps of smaller fragments without spin. Its barriers differed from our DFT code's by a mean 0.004 eV (0.6% of their mean size), and by at most 0.03."], "outcome": "The top is a saddle that was converged on DFT's forces, with a negative curvature along its mode. DFT relaxations from its two sides gave the structures before and after it. Those could stop at 0.05 eV/Å, so either may be a shelf and no true minimum.", "top_above_the_reactants_eV": {"rev-vdW-DF2": 0.5, "r²SCAN+rVV10": 0.41, "optB88-vdW": 0.59, "RPBE": 0.71, "range": "0.30 eV, 54% of their mean size (0.18 eV without RPBE)"}, "reaction_energy_eV": {"rev-vdW-DF2": 0.0, "r²SCAN+rVV10": -0.13, "optB88-vdW": 0.08, "RPBE": 0.22, "range": "0.35 eV, 326% of their mean size (0.21 eV without RPBE)", "signs": "differ"}, "rates": {"about": "By transition-state theory, at kT/h over the highest in free energy of the top and the two sides, with no tunnelling, diffusion or count of equivalent paths. Where two fragments meet, a constant is per site, and is to be multiplied by both coverages. The adsorbate's atoms vibrate harmonically on a rigid slab, with imaginary modes and those under 50 cm⁻¹ raised to that, which understates the entropy of what is loosely bound.", "°C": [200, 300, 400], "forward": {"rev-vdW-DF2_zero_point_change_to_the_top_eV": -0.14, "rev-vdW-DF2_prefactor_over_the_top_at_300_°C_per_s": "3.9e+12", "log10_rate_constant_per_s": {"rev-vdW-DF2": [8.6, 9.4, 9.9], "r²SCAN+rVV10": [9.6, 10.2, 10.6], "optB88-vdW": [7.7, 8.6, 9.2], "RPBE": [6.4, 7.5, 8.3], "range": [3.2, 2.7, 2.3], "range_without_RPBE": [1.9, 1.6, 1.4]}}, "backward": {"rev-vdW-DF2_zero_point_change_to_the_top_eV": 0.01, "rev-vdW-DF2_prefactor_over_the_top_at_300_°C_per_s": "6.2e+12", "log10_rate_constant_per_s": {"rev-vdW-DF2": [7.4, 8.3, 9.0], "r²SCAN+rVV10": [6.9, 7.9, 8.7], "optB88-vdW": [7.3, 8.2, 8.9], "RPBE": [7.4, 8.4, 9.0], "range": [0.5, 0.5, 0.3], "range_without_RPBE": [0.5, 0.4, 0.3]}}}, "in_rev-vdW-DF2": {"apart": {"cyclo[C(CHCH2)CH(O)CHCHCH]*": "C to 1 Rh (×6); O to 1 Rh", "cyclo[C(CHCH)CH(O)CHCHCH]*": "C to 2 Rh (×2); C to 1 Rh (×4); O to 2 Rh", "H*": "H to 2 Rh"}, "along_the_path": {"before": {"eV_against_the_top_on_the_structures_mesh": -0.35, "parting_C1–H3_Å": 1.14, "bonded": "C to 2 Rh (×2); H to 1 Rh; C to 1 Rh (×4); O to 2 Rh"}, "top": {"eV_against_the_top_on_the_structures_mesh": 0.0, "parting_C1–H3_Å": 1.62, "bonded": "C to 2 Rh (×2); H to 1 Rh; C to 1 Rh (×4); O to 2 Rh"}, "after": {"eV_against_the_top_on_the_structures_mesh": -0.54, "parting_C1–H3_Å": 2.83, "bonded": "C to 2 Rh (×2); H to 2 Rh; C to 1 Rh (×4); O to 2 Rh"}}, "at_the_top": {"bonds_to_the_slab_Å": {"C1–Rh(s)": [2.09, 2.09], "H3–Rh(s)": [1.61], "C4–Rh(s)": [2.31], "C6–Rh(s)": [2.33, 2.5], "C7–Rh(s)": [2.09], "C9–Rh(s)": [2.24], "C11–Rh(s)": [2.14], "O15–Rh(s)": [2.04, 2.16]}, "own_bonds_Å": {"C1–C4": 1.46, "C4–C6": 1.44, "C6–C7": 1.45, "C7–C9": 1.48, "C9–C11": 1.43, "C6–C13": 1.52, "C11–C13": 1.52, "C13–O15": 1.43}, "bader_charge_e": -0.76, "bader_charges_e": {"C1": -0.2, "C4": -0.07, "C6": -0.1, "C7": -0.09, "C9": -0.09, "C11": -0.1, "C13": 0.49, "O15": -0.93}, "work_function_eV": {"clean": 5.37, "with_it": 4.42}, "d_band_centre_of_the_bonded_atoms_when_clean_eV": -1.69, "largest_move_of_a_slab_atom_Å": 0.2, "wavenumbers_cm-1": "785i 90 128 201 285 313 325 355 372 412 434 462 527 551 567 578 679 724 773 781 793 836 879 899 928 950 1006 1030 1042 1106 1174 1186 1215 1244 1277 1309 1356 1397 1883 2839 2966 2993 3053 3068 3080", "structure_Å": "C1 0.00 0.00 1.65; H2 -0.81 0.24 2.36; H3 -0.16 -1.61 1.77; C4 1.33 0.45 2.06; H5 1.35 1.33 2.72; C6 2.53 -0.35 2.06; C7 2.76 -1.78 2.07; H8 2.05 -2.51 2.46; C9 4.22 -1.98 2.17; H10 4.65 -2.92 2.52; C11 4.90 -0.72 2.22; H12 5.87 -0.59 2.69; C13 3.84 0.35 2.41; H14 3.82 0.66 3.48; O15 3.96 1.54 1.63; Rh(s) -0.30 1.29 0.04; Rh(s) -0.28 -1.44 0.17; Rh(s) 2.37 1.31 0.18; Rh(s) 2.46 -1.49 0.03; Rh(s) 5.14 -1.41 0.20; Rh(s) 5.22 1.31 0.04"}}, "run_times": ["a search for a fragment's poses with the learned potential PET-MAD (95 atoms): 666 s on 16 vCPUs (AMD EPYC).", "a search for a step's saddles with the learned potential PET-MAD (95 atoms): 1,424 s on 16 vCPUs (Intel Xeon).", "rev-vdW-DF2 search for a saddle and its ends in our DFT code, with the learned potential PET-MAD choosing the steps (95 atoms): 1,335 s on 16 vCPUs (Intel Xeon).", "rev-vdW-DF2 relaxation of a slab in our DFT code (80 atoms): 67 s on 16 vCPUs (Intel Xeon).", "rev-vdW-DF2 single point on a slab in our DFT code, with a search for lower electronic states, 3 runs (80 to 95 atoms): 36 to 509 s each on 16 vCPUs (AMD EPYC).", "r²SCAN+rVV10 single point on a slab in our DFT code, with a search for lower electronic states, 2 runs (80 to 95 atoms): 157 to 224 s each on 16 vCPUs (AMD EPYC).", "optB88-vdW single point on a slab in our DFT code, with a search for lower electronic states, 2 runs (80 to 95 atoms): 69 to 129 s each on 16 vCPUs (AMD EPYC, Intel Xeon).", "RPBE single point on a slab in our DFT code, with a search for lower electronic states, 2 runs (80 to 95 atoms): 91 to 153 s each on 16 vCPUs (Intel Xeon).", "searches for saddles and their ends with a learned potential, and not DFT (95 atoms): 22 s on one shared H100.", "rev-vdW-DF2 force constants of an adsorbate by finite differences in our DFT code, 3 runs (95 atoms): 878 to 972 s each on 16 vCPUs (AMD EPYC, Intel Xeon)."]}